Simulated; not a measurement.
{"series": "surface segregation, as the face changes (dopant: Sn; its sublattice: cation sites; crystal: GaN; cover: H)", "what_changes": "the face", "about": "These values are gathered from the members' own records, and the series may have further members that aren't given here. A pair of members is compared in the methods that have both. The methods disagree on it if two put it in opposite orders, each by more than any stated margin, and it's otherwise too close to tell if one is within that margin. Signs are counted likewise. A percentage is null where the mean size is within the margin. Agreement between methods doesn't show that they're right.", "quantities": [{"quantity": "the segregation energy from a deep layer to the lowest site in the outermost layer of the atoms that it replaces, with any cover left in place, in eV", "methods_and_checks": ["Plane-wave PAW DFT on slabs in the DFT code, with no zero-point terms. The structures were relaxed with r²SCAN+rVV10, and any other method is a single point on those. This sort of step missed our check against measurements. Against 6 measured segregation enthalpies on Si(001) and Ge(001), r²SCAN+rVV10 was off by 0.29 eV on average (53% of their mean size), and too low in 4. On the same structures the error was 0.30 eV (53%) in HSE06-D3(BJ), 0.26 eV (47%) in rev-vdW-DF2, 0.28 eV (51%) in RPBE. Of 9 differences over 0.3 eV between those cases, r²SCAN+rVV10 had the right sign in 8, and was off by 0.39 eV (72%) on average. The references are all one laboratory's, from growth that may not have reached equilibrium, and no compound was checked. RPBE has no dispersion term, so can put a state that dispersion binds, as it does a large adsorbed molecule, far too high. The methods' agreement is therefore also counted without it. "], "members": [{"member": "(000-1), with one top atom in four uncovered", "note": "Its own record lists a doubt. The program warned of one of its states in HSE06-D3(BJ).", "r²SCAN+rVV10": -0.01, "HSE06-D3(BJ)": 0.0, "rev-vdW-DF2": -0.03, "RPBE": 0.0}, {"member": "(0001), with one top atom in four uncovered", "note": "Its own record lists a doubt. Its deep reference's carrier is trapped far from the dopant, so the value depends on that depth.", "r²SCAN+rVV10": -1.73, "HSE06-D3(BJ)": -1.78, "rev-vdW-DF2": -1.56, "RPBE": -1.48}, {"member": "(0001)-2×2 with N adatoms", "note": "Its own record lists a doubt.", "r²SCAN+rVV10": -1.71, "HSE06-D3(BJ)": -1.85, "rev-vdW-DF2": -1.36, "RPBE": -1.3}], "agreement": {"margin": 0.03, "all methods but RPBE": {"on_each_member's_sign": {"agree": 2, "disagree": 0, "too_close_to_tell": 1}, "on_each_pair's_order": {"agree": 2, "disagree": 1}}, "all methods": {"on_each_member's_sign": {"agree": 2, "disagree": 0, "too_close_to_tell": 1}, "on_each_pair's_order": {"agree": 2, "disagree": 1}}, "HSE06-D3(BJ) against r²SCAN+rVV10": {"on_each_member's_sign": {"agree": 2, "disagree": 0, "too_close_to_tell": 1}, "on_each_pair's_order": {"agree": 2, "disagree": 0, "too_close_to_tell": 1}, "mean_difference": -0.06, "mean_absolute_difference_as_percent_of_the_mean_size": 5.8, "mean_absolute_difference_in_changes_between_members_as_percent_of_their_mean_size": 8.7}, "rev-vdW-DF2 against r²SCAN+rVV10": {"on_each_member's_sign": {"agree": 2, "disagree": 0, "too_close_to_tell": 1}, "on_each_pair's_order": {"agree": 2, "disagree": 0, "too_close_to_tell": 1}, "mean_difference": 0.167, "mean_absolute_difference_as_percent_of_the_mean_size": 15.7, "mean_absolute_difference_in_changes_between_members_as_percent_of_their_mean_size": 21.5}, "RPBE against r²SCAN+rVV10": {"on_each_member's_sign": {"agree": 2, "disagree": 0, "too_close_to_tell": 1}, "on_each_pair's_order": {"agree": 2, "disagree": 0, "too_close_to_tell": 1}, "mean_difference": 0.223, "mean_absolute_difference_as_percent_of_the_mean_size": 19.4, "mean_absolute_difference_in_changes_between_members_as_percent_of_their_mean_size": 23.3}}}, {"quantity": "the segregation energy from a deep layer to the lowest site in the second outermost layer of the atoms that it replaces, with any cover left in place, in eV", "methods_and_checks": ["Plane-wave PAW DFT on slabs in the DFT code, with no zero-point terms. The structures were relaxed with r²SCAN+rVV10, and any other method is a single point on those. This sort of step missed our check against measurements. Against 6 measured segregation enthalpies on Si(001) and Ge(001), r²SCAN+rVV10 was off by 0.29 eV on average (53% of their mean size), and too low in 4. On the same structures the error was 0.30 eV (53%) in HSE06-D3(BJ), 0.26 eV (47%) in rev-vdW-DF2, 0.28 eV (51%) in RPBE. Of 9 differences over 0.3 eV between those cases, r²SCAN+rVV10 had the right sign in 8, and was off by 0.39 eV (72%) on average. The references are all one laboratory's, from growth that may not have reached equilibrium, and no compound was checked. RPBE has no dispersion term, so can put a state that dispersion binds, as it does a large adsorbed molecule, far too high. The methods' agreement is therefore also counted without it. "], "members": [{"member": "(000-1), with one top atom in four uncovered", "note": "Its own record lists a doubt. The program warned of one of its states in HSE06-D3(BJ).", "r²SCAN+rVV10": -0.13, "HSE06-D3(BJ)": -0.14, "rev-vdW-DF2": -0.13, "RPBE": -0.1}, {"member": "(0001), with one top atom in four uncovered", "note": "Its own record lists a doubt. Its deep reference's carrier is trapped far from the dopant, so the value depends on that depth.", "r²SCAN+rVV10": -0.43, "HSE06-D3(BJ)": -0.46, "rev-vdW-DF2": -0.37, "RPBE": -0.34}, {"member": "(0001)-2×2 with N adatoms", "note": "Its own record lists a doubt.", "r²SCAN+rVV10": -0.95, "HSE06-D3(BJ)": -1.1, "rev-vdW-DF2": -0.79, "RPBE": -0.88}], "agreement": {"margin": 0.03, "all methods but RPBE": {"on_each_member's_sign": {"agree": 3, "disagree": 0}, "on_each_pair's_order": {"agree": 3, "disagree": 0}}, "all methods": {"on_each_member's_sign": {"agree": 3, "disagree": 0}, "on_each_pair's_order": {"agree": 3, "disagree": 0}}, "HSE06-D3(BJ) against r²SCAN+rVV10": {"on_each_member's_sign": {"agree": 3, "disagree": 0}, "on_each_pair's_order": {"agree": 3, "disagree": 0}, "mean_difference": -0.0633, "mean_absolute_difference_as_percent_of_the_mean_size": 12.6, "mean_absolute_difference_in_changes_between_members_as_percent_of_their_mean_size": 17.1}, "rev-vdW-DF2 against r²SCAN+rVV10": {"on_each_member's_sign": {"agree": 3, "disagree": 0}, "on_each_pair's_order": {"agree": 3, "disagree": 0}, "mean_difference": 0.0733, "mean_absolute_difference_as_percent_of_the_mean_size": 14.6, "mean_absolute_difference_in_changes_between_members_as_percent_of_their_mean_size": 19.5}, "RPBE against r²SCAN+rVV10": {"on_each_member's_sign": {"agree": 3, "disagree": 0}, "on_each_pair's_order": {"agree": 3, "disagree": 0}, "mean_difference": 0.0633, "mean_absolute_difference_as_percent_of_the_mean_size": 12.6, "mean_absolute_difference_in_changes_between_members_as_percent_of_their_mean_size": 7.3}}}]}